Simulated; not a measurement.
{"formula": "Sc8Mo", "space_group": "I4/mmm", "property": "orbital make-up of the electronic states", "method": {"name": "r²SCAN, with Löwdin's projections of the states", "program": "our DFT code", "known_error": "In our tests on 61 crystals, our DFT code and VASP agreed within 0.05 eV on a centre and 1 point on a share nine times in ten, but another choice of orbitals often changes a share by 10 to 60% of itself, and typically moves a centre by 0.1 eV, or by 0.3 for an early metal's d and 0.7 for a metal's p."}, "notes": ["Our DFT code projects the states on free atoms' orbitals, made orthogonal by Löwdin's method, and our own script averages over energy, so counts and shares are approximate.", "A shell's centre is the mean energy of the middle 80% of its filled states, over all its element's atoms, and its marks are the means around their 10% and 90% points. Its count includes its share of the bonds, so a formally empty shell has one too.", "Energies are from the Fermi level, and states are counted down to −17 eV. A shell may have gaps between its marks, so its centre is a mean and needn't be a level. Weight in a distant band can pull a mark far out, and the centre too.", "Densities of states are of both spins, and are converged to about 5%, except beside narrow peaks and in dips. Those at the Fermi level are averaged over about 0.1 eV, so beside a steep edge they take in its tail.", "The rest of the states lies in shells that aren't named, such as most elements' outer s, or in no orbital, as between the atoms. Most metals' empty p shells aren't projected on, so their neighbours' counts and shares take in part of that weight.", "The d shell of Sc is wide enough to take in part of the neighbours' states, so its weight in the filled states and at the Fermi level can be too high.", "The remaining notes are on the crystal's structure and ground state.", "r²SCAN can give a metal moments that are too large, or that the real one lacks, and can choose the wrong order."], "caution": "The crystal's structure or ground state is in some doubt; see the notes after the results.", "structure": {"cell": {"a": 9.428, "c": 4.705}, "sites": [["Sc", "8h", 0.3436, 0.3436, 0], ["Sc", "8i", 0.3182, 0, 0], ["Mo", "2a", 0, 0, 0]], "relaxed_in": "r²SCAN", "starting_structure": "a calculated one from the Alexandria database"}, "values": {"filled_shells": {"Sc 3d": {"electrons_per_atom": 1.9, "centre_eV": -1.04, "lower_mark_eV": -2.2, "upper_mark_eV": -0.2}, "Mo 4d": {"electrons_per_atom": 5.6, "centre_eV": -1.45, "lower_mark_eV": -2.3, "upper_mark_eV": -0.6}}, "states_at_the_fermi_level_per_eV_per_atom": 1.06, "mean_states_per_eV_per_atom_in_ranges_from_the_fermi_level": {"−1.5 to 0 eV": 1.15, "−0.3 to 0 eV": 1.2, "0 to 0.3 eV": 1.5, "0 to 1.5 eV": 1.56}, "shares_at_the_fermi_level_percent": {"Sc 3d": 75, "Mo 4d": 6, "the rest": 19}, "states_at_the_fermi_level_per_eV_per_atom_of_its_element": {"Sc 3d": 0.89, "Mo 4d": 0.6}}, "ground_state": {"method": "r²SCAN", "program": "our DFT code", "energy_above_hull_meV_per_atom": 141, "magnetic_order": "antiferromagnetic", "kind_of_order_is_decided_in_this_method": false}, "notes_on_the_results": {"notes": ["Within 1.5 eV of the Fermi level the density of states, per eV and atom and averaged over about 0.1 eV, is highest (2.00) at +0.65 eV. Within 1.5 eV of the Fermi level it is lowest (0.65) at −1.15 eV.", "The remaining notes are on the crystal's structure and ground state.", "The magnetic order is undecided, since the lowest states are too close to rank with confidence."]}, "run_times": {"this_property": ["Our DFT code, r²SCAN single point with density of states, 2 runs (18 atoms, 128 k-points, 686-point k-mesh for the density of states, spin-polarised): 71 s to 2.1 min each on 16 vCPUs."]}}